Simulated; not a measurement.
{"formula": "SrFeZnGa2", "space_group": "P4/mmm", "property": "magnetocrystalline anisotropy and orbital moments", "method": {"name": "r²SCAN with spin–orbit coupling, in the projected form, by second variation, summed by tetrahedra", "program": "dft", "known_error": "On 20 ferromagnetic metals in our tests, given their measured structures and orders, it had the measured easy direction for 16 and the anisotropy constant within a factor of two for 10, but another order can reverse its sign. r²SCAN has no unique form for spins that can tilt. On 60 random magnets with small cells, in the DFT code but with smearing, older PAW data and coarser k-meshes, the spin–orbit part in its multicollinear form, which we trust less, differed from the projected form's by a median of 21%, and had the other sign for 6. In the projected form, second variation came within 10% of self-consistent runs for 56 of the 58 of those that had both."}, "notes": ["The anisotropy is for 0 K, and includes the dipolar energy. We haven't tested the orbital moments against measurements.", "The remaining notes are on the crystal's structure and ground state.", "r²SCAN puts the magnetic metals Cr, Fe and Co too low in energy beside many of their compounds, so one that has been made can seem unstable, most of all where that element is among its competing phases.", "r²SCAN can give a metal moments that are too large, or that the real one lacks, and can choose the wrong order."], "values": {"anisotropy_constant_MJ_per_m3": 0.031, "anisotropy_energy_meV_per_magnetic_atom": 0.02, "easy_axis": "c", "direction_is_clear_of_the_k_point_error": true, "orbital_moments_μB": {"spins along c": {"Fe": 0.037}, "spins along a": {"Fe": 0.038}}}, "structure": {"cell": {"a": 4.631, "c": 4.762}, "sites": [["Sr", "1a", 0, 0, 0], ["Fe", "1d", 0.5, 0.5, 0.5], ["Zn", "1c", 0.5, 0.5, 0], ["Ga", "2e", 0, 0.5, 0.5]], "relaxed_in": "r²SCAN", "starting_structure": "a calculated one from the Alexandria database"}, "ground_state": {"method": "r²SCAN", "program": "dft", "energy_above_hull_meV_per_atom": 146, "magnetic_order": "antiferromagnetic"}, "notes_on_the_results": {"notes": ["In the calculated order, spins are opposed in all of the Fe–Fe pairs at 4.63 Å and in all at 4.76 Å. The real crystal's pattern can be another.", "Spin–orbit coupling is added to the collinear state by second variation. In r²SCAN the spin moments within atomic spheres are Fe ±2.00 μB.", "The easy axis is c. Spins at right angles to it, along a, cost 0.0198 meV per magnetic atom more, so K = 0.0311 MJ/m³, to within about 0.0022 from the k-points and how they are summed.", "In meV per magnetic atom, the energy along a less that along c is made of +0.0196 from spin–orbit coupling in second variation with smearing, −0.0002 from removing the smearing and +0.0004 from the dipolar fields between the atoms (without a sample's shape). Half the change in each element's spin–orbit energy is Sr +0.0042, Fe +0.0007, Zn +0.0208, Ga −0.0058. That splits what two elements cause together equally between them, and would add up to the first part if second order were exact.", "Orbital moments are means over a site's atoms, projected on orthogonalised (Löwdin) atomic orbitals, in second variation, and positive where parallel to the atom's spin.", "The dipolar part is summed over the spin density of the run without spin–orbit coupling. It leaves out each atom's field on itself, taking an atom to be all the points that lie nearest to it. With touching spheres as the atoms, it would be +0.0006 meV per magnetic atom, in place of +0.0004.", "In its projected form, r²SCAN sees the spin density only along the direction that is being tested, so a tilt of the spins away from that direction has no exchange field.", "The finest k-mesh has 1,728 points. The directions' energies are summed on it by tetrahedra, which have no smearing but converge more slowly with the k-mesh. The density, the spin and orbital moments and the elements' shares have a Gaussian smearing of 0.1 eV. The PAW data and the cutoff, of 561 eV, are the defaults of the DFT code."]}, "run_times": {"this_property": ["r²SCAN single point (10 atoms, 6×6×6 k-mesh, spin-polarised): 14 s on 4 vCPUs (Intel Xeon).", "NumPy and SciPy, dipolar sum over the spin density: 4 s on 4 vCPUs (Intel Xeon).", "r²SCAN single point with force-theorem magnetic anisotropy, continued from the converged state (10 atoms, 6×6×6 k-mesh, 12×12×12 k-mesh for the non-self-consistent bands, spin-polarised): 2.7 min on 4 vCPUs (Intel Xeon).", "Together these used 12 vCPU-minutes."]}}